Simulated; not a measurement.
{"title": "Diffusion of V through ScAl, by Al vacancies", "series": ["Guests in ScAl, on the Al site", "V in intermetallic compounds, on a host atom's site"], "method": "Plane-wave PAW DFT in our DFT code, in a neutral periodic cell of the ideal crystal, of fixed size, at 0 K, with no zero-point energy or spin–orbit coupling. The learned potential PET-OMat-S 1.0 proposed starting structures, and gives none of the values. r²SCAN relaxed them with quicker settings: a 2×2×2 k-mesh, a smearing of 0.2 eV, coarser grids, larger cores for a host's late metals, and plane waves that fade out around 390 eV. r²SCAN's energies are single points at those structures, on a 5×5×5 mesh (interpolated from a coarser one) with that cutoff at 390 eV and a search for lower electronic and magnetic states, and are extrapolated from a smearing of 0.1 eV to none. PBEsol, RPBE and optB86b-vdW gave single points on the coarse mesh, with spin only where r²SCAN has moments and with those structures stretched to each one's own lattice, and take r²SCAN's correction for the mesh.", "search": "The potential found 13 forms and tried 76 paths between them. r²SCAN then made 13 relaxations, screened the saddles that could matter by single points, and made 5 climbing-image elastic bands, from bent starts. No saddle's vibrations were calculated. The search allows one vacancy, within 6.1 Å of the guest, and at most one host atom on a wrong site, so it leaves out clusters of vacancies. This is diffusion through the perfect lattice, while in a real film grain boundaries are often much faster.", "definitions": "The migration barrier is the highest saddle of the lowest path found on which the guest can travel without end, over the defect's lowest form. The pair has to travel as a whole, so the vacancy must also get round the guest, or leave it and come back. A binding energy is positive where the two attract. The activation energies are the highest saddle over the lone guest on its site, with and without the cost of making the vacancy, and hold at low temperature while few guests are paired. But where a vacancy costs less than the binding energy, most guests on these sites are paired in equilibrium, so the one with equilibrium vacancies counts from the pair, and equals the migration barrier. Clusters aren't allowed for. A guest that prefers another sort of site has to pay that difference too. A removed host atom goes to a reservoir at either of two limits. Each is where the host meets that pure element (hexagonal close-packed Sc; face-centred cubic Al) or, if that comes first, where the other element's vacancies cost nothing. Each method has its own limits, which are named as in r²SCAN. These are outer bounds, which ignore antisites, the host's other compounds and any that the guest would form. A relaxation volume is by how much the defect would swell a free crystal, and directions are on the conventional cell's three axes.", "known_errors": "Against measurements, the main method's activation energies with equilibrium vacancies, taken at a pure element's chemical potential or midway between the two and not at these records' narrower limits, were 51% off on average (2.25 eV, and at worst 101% too high, for Mo in MoSi₂) for 10 cases in TiC, ZrC, NbC, NiAl, MoSi₂, TiSi₂, CoSi₂ and TiN, and 9 were too high. That misses our mark for the values. The other functionals erred alike. The cell's size and the search's limits explain a part. The rest, which wasn't tested, is probably that real samples are off stoichiometry, and diffuse by clusters of defects or along boundaries. So diffusion in a real film may be many decades faster. The barrier wasn't checked apart from the other terms. In tests, a final mesh 1.6 times as dense moved 9 barriers by 0.01 eV on average (0.4% of their size, and 0.03 eV at most), and 21 vacancies' formation energies by 0.03 eV on average (1.4% of their size, and 0.13 eV at most). Cells of twice the size moved 14 barriers by 0.09 eV on average (3.0% of their size, and 0.39 eV at most), and 12 vacancies' formation energies by 0.07 eV on average (2.3% of their size, and 0.29 eV at most). VASP in our DFT code's place moved 7 barriers by 0.01 eV on average (0.3% of their size, and 0.02 eV at most), and 4 vacancies' formation energies by 0.01 eV on average (0.3% of their size, and 0.02 eV at most). The search can miss a lower path or form. Of 53 routes that a test searched again, twice as hard and with other potentials, 4 ended with a saddle or a resting form over 0.1 eV lower, and 2 with one that much higher, by up to 23% of the barrier. Binding energies are less sure in proportion. The denser mesh moved 7 of them by 0.03 eV on average (9% of their size, and 0.06 eV at most), and the larger cells moved 10 by 0.04 eV (10%, and 0.14 eV at most).", "doubts": ["Some of these results are doubtful; see the notes after them."], "host": {"name": "ScAl", "structure": "CsCl type", "space_group": "Pm-3m (221)", "r²SCAN lattice constants, Å": [3.371, 3.371, 3.371], "r²SCAN bulk modulus, GPa": 81, "supercell": "108 sites, at least 14.3 Å from their images", "formation energy, eV per atom": {"r²SCAN": -0.49, "PBEsol": -0.47, "RPBE": -0.43, "optB86b-vdW": -0.48}, "r²SCAN mean Bader charges, e": {"Sc": 1.28, "Al": -1.28}, "r²SCAN chemical potentials, in eV from the pure elements'": {"Sc-rich": {"Sc": 0.0, "Al": -0.98}, "Al-rich": {"Sc": -0.98, "Al": 0.0}}}, "values": {"migration barrier, eV": {"r²SCAN": 2.91, "PBEsol": 2.72, "RPBE": 2.54, "optB86b-vdW": 2.61}, "vacancy's formation energy, eV": {"against pure Al": {"r²SCAN": 1.44, "PBEsol": 1.51, "RPBE": 1.24, "optB86b-vdW": 1.44}, "Sc-rich": {"r²SCAN": 0.45, "PBEsol": 0.58, "RPBE": 0.38, "optB86b-vdW": 0.49}, "Al-rich": {"r²SCAN": 1.44, "PBEsol": 1.51, "RPBE": 1.24, "optB86b-vdW": 1.44}}, "activation energy with equilibrium vacancies, eV": {"Sc-rich": {"r²SCAN": 3.43, "PBEsol": 3.39, "RPBE": 2.98, "optB86b-vdW": 3.19}, "Al-rich": {"r²SCAN": 4.42, "PBEsol": 4.32, "RPBE": 3.84, "optB86b-vdW": 4.14}}, "binding energy of the lowest pair, eV": {"r²SCAN": -0.07, "PBEsol": -0.09, "RPBE": -0.06, "optB86b-vdW": -0.09}, "activation energy at a fixed concentration of vacancies, eV": {"r²SCAN": 2.98, "PBEsol": 2.81, "RPBE": 2.6, "optB86b-vdW": 2.7}, "r²SCAN binding energy of a pair 5.84 Å apart, eV": -0.07, "the path's highest hop that moves the guest": {"in which": "an atom of Sc moves 2.7 Å and the guest moves 2.61 Å", "its top over the lowest pair, eV": {"r²SCAN": 2.12, "PBEsol": 1.96, "RPBE": 1.81, "optB86b-vdW": 1.87}}, "directions": "That barrier is for travel in all three dimensions.", "agreement": "r²SCAN, PBEsol, RPBE and optB86b-vdW put the migration barrier from 2.54 to 2.91 eV, a spread of 13% of r²SCAN's value."}, "rates": {"about": "Each is log₁₀ of a rate in s⁻¹, as ν exp(−E/kT) with that functional's energy. ν is 6.7 THz, the frequency in a sine-shaped well of the limiting hop's r²SCAN height, length and mass. That leaves out the entropy and the number of equivalent hops, which can add two or more decades, and an error of 0.1 eV is 0.75 decades at 400 °C.", "one pair's passages over the highest saddle": {"100 °C": {"r²SCAN": -26.4, "PBEsol": -23.9, "RPBE": -21.5, "optB86b-vdW": -22.5}, "400 °C": {"r²SCAN": -8.9, "PBEsol": -7.5, "RPBE": -6.2, "optB86b-vdW": -6.7}, "800 °C": {"r²SCAN": -0.8, "PBEsol": 0.1, "RPBE": 0.9, "optB86b-vdW": 0.6}}}, "the lowest form, in r²SCAN": {"form": "The guest is on a site of Al, 0.02 Å from its centre. Empty site: Al (5.8 Å from the guest).", "guest's nearest atoms' distances, Å": {"Sc": [2.9, 2.9, 2.9, 2.93, 2.93, 2.94, 2.95, 3.05], "Al": [3.29, 3.29, 3.29, 3.31, 3.31, 3.31]}, "guest's Bader charge, e": -0.45, "guest's Bader volume, Å³": 21.0, "guest's moment, μB": 2.43, "relaxation volume, Å³": -1.6, "atoms around the guest (x y z from it, Å)": "Sc 1.67 -1.67 -1.69; Sc 1.67 1.68 1.67; Sc -1.68 -1.67 1.67; Sc -1.70 1.70 1.69; Sc 1.68 1.70 -1.70; Sc -1.70 -1.68 -1.70; Sc -1.71 1.71 -1.71; Sc 1.76 -1.76 1.76; Al 0.01 -3.29 0.01; Al 3.29 -0.01 0.01; Al 0.01 -0.01 3.29; Al -0.01 3.31 -0.01; Al -3.31 0.00 0.00; Al -0.01 0.00 -3.31"}, "the highest saddle, in r²SCAN": {"on a hop in which": "an atom of Al moves 3.39 Å", "that atom's nearest atoms' distances, Å": {"Sc": [2.64, 2.64, 2.67, 2.67]}, "guest's nearest atoms' distances, Å": {"Sc": [2.89, 2.89, 2.92, 2.92, 2.95, 2.95, 2.98, 2.98], "Al": [3.1, 3.18, 3.3, 3.39, 3.39, 3.74]}, "guest's Bader charge, e": -0.65, "guest's Bader volume, Å³": 22.7, "guest's moment, μB": 2.48, "relaxation volume, Å³": 9.7, "atoms around the guest (x y z from it, Å)": "Sc -1.77 1.61 1.61; Sc 1.77 1.61 1.61; Sc -1.63 1.61 -1.81; Sc 1.63 1.61 -1.81; Sc -1.61 -1.92 -1.54; Sc 1.61 -1.92 -1.55; Sc 1.95 -1.58 1.61; Sc -1.95 -1.58 1.61; Al 0.00 -0.08 3.10; Al 0.00 3.18 -0.03; Al 0.00 -0.26 -3.29; Al -3.38 -0.01 -0.23; Al 3.38 -0.01 -0.23"}, "path": {"about": "Energies here are r²SCAN's with the quicker settings, over form A, which is the lowest with the final ones. These hops can be repeated without end, and each round advances the guest by 1.95 Å along [1 1 -1] on average.", "forms": {"A": {"energy, eV": 0.0, "form": "The guest is on a site of Al, 0.02 Å from its centre. Empty site: Al (5.8 Å from the guest)."}, "B": {"energy, eV": 0.02, "form": "The guest is on a site of Al, 0.0 Å from its centre. Empty site: Al (4.8 Å from the guest)."}, "C": {"energy, eV": 0.2, "form": "The guest is on a site of Al, 0.14 Å from its centre. Empty site: Al (3.5 Å from the guest)."}, "D": {"energy, eV": 1.73, "form": "The guest is on a site of Sc, 0.39 Å from its centre. Empty or shared site: Al (2.5 Å from the guest). An atom of Sc (2.8 Å from the guest) stands on a site of Al."}}, "hops": [{"from": "A", "to": "B", "in which": "an atom of Al moves 3.38 Å", "top, eV": 2.72}, {"from": "B", "to": "C", "in which": "an atom of Al moves 3.39 Å", "top, eV": 2.87}, {"from": "C", "to": "D", "in which": "an atom of Sc moves 2.7 Å and the guest moves 2.61 Å", "top, eV": 2.05}, {"from": "D", "to": "D", "in which": "an atom of Sc moves 3.49 Å", "top, eV": 2.42}, {"from": "D", "to": "C", "in which": "an atom of Sc moves 2.7 Å and the guest moves 2.61 Å", "top, eV": 2.05}, {"from": "C", "to": "B", "in which": "an atom of Al moves 3.39 Å", "top, eV": 2.87}, {"from": "B", "to": "A", "in which": "an atom of Al moves 3.38 Å", "top, eV": 2.72}]}, "notes_on_the_results": {"doubts": ["With the highest saddle the whole cell distorts (its far half by 0.11 Å), so that energy may depend much on the cell's size.", "A host atom's hop limits the path, and atoms can take wrong sites well under its top. Cycles with two host atoms on wrong sites weren't tried, so the barrier is an upper bound."]}, "run_times": ["r²SCAN relaxation of the perfect supercell, in our DFT code (108 atoms): 83 s on 16 vCPUs (AMD EPYC).", "r²SCAN single points at the full cutoff, on the fine mesh with a search for lower electronic states, and on the coarse mesh, in our DFT code, 8 runs (107 to 108 atoms): 25 to 38 s each on one H100.", "single points in PBEsol, RPBE, optB86b-vdW, in our DFT code, 4 runs (107 to 108 atoms): 12 to 93 s each on one H100.", "relaxations of a reference crystal or molecule in each functional, in our DFT code, 8 runs (1 to 2 atoms): 5 to 22 s each on 8 vCPUs (AMD EPYC, Intel Xeon).", "a search for forms and paths with the learned potential PET-OMat-S 1.0, which only proposes structures (107 atoms): 1,063 s on 8 vCPUs (AMD EPYC).", "a stretch of the search for the lowest path, which is many r²SCAN relaxations and elastic bands, in our DFT code (107 atoms): 402 s on one H100.", "a search for single sites' forms with the learned potential PET-OMat-S 1.0, which only proposes structures, 2 runs (107 to 108 atoms): 39 to 127 s each on 4 vCPUs (Intel Xeon).", "r²SCAN relaxations of one site, in our DFT code, 2 runs (107 to 108 atoms): 117 to 387 s each on 8 vCPUs (AMD EPYC, AMD EPYC 9755)."]}